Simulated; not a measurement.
{"subject": "A step of wet etching: the Ta–O bond of TaO(OH)₂–OTaO(OH)₂, attacked in water by water, with 6 further water molecules", "context": "The cluster is a free molecule that stands for one site of Ta₂O₅, with no lattice to hold it. A metal starts with at most four neighbours here, fewer than it has in many solids, and so may react far more easily than its film. Its levels include its uptake of water, which is taken to be fast, so they aren't like for like with a nonmetal's. It can take up only the case's own few waters, which it shares with any second metal, so it may still have too few. The etchant is met in rinses and every aqueous bath. Clusters and etchants are crossed systematically, so this needn't be a workable etch, and one step's rate isn't a film's etch rate.", "cluster_smiles": "[O]=[Ta]([OH])([OH])[O:2][Ta:1](=[O])([OH])[OH]", "etchant_smiles": "[OH2:3]", "numbered_atoms": "1 is the centre, 2 leaves it, and 3 or an atom like it attacks. Protons on N, O, S and halogens are free to move, so the names are of the starting forms.", "total_charge": 0, "method": {"search": "A learned potential (OrbMol-v2), with a correction for the solvent that we fitted to DFT, searched at random for the complexes, intermediates and saddles, with protons passing directly or by way of the other molecules. It kept only paths on which the named etchant breaks the named bond, though a water may bind the centre too, and which leave the cluster's other bonds whole. So an attack by another of the molecules, on another bond or on a capping group may be faster. It also left out structures with a further bridge to a metal, which can be much lower. Most of that search ran on a quicker network that we taught to copy the potential, which then refined the lowest. A second search tried more of the waters on each metal, and other ways of sharing them and their protons, at the minima and saddles of the likelier paths, and a third did so again at those that then seemed to decide the barrier. DFT converged those that seemed clearly lower, and ωB97M-V chose among them. B3LYP-D4 binds each of a metal's ligands about 10 kJ/mol more weakly than ωB97M-V. That, and its liking for H₃O⁺, were then allowed for in choosing those forms, the paths and the side wells. All structures are closed shells, so no path by way of radicals, or of the solid's own electrons and holes, was searched.", "structures_and_vibrations": "B3LYP-D4 in PySCF, in a C-PCM continuum of water with SMD's radii (but at least 2 Å for metals), then converged the lowest candidates, followed each saddle downhill to both its ends by relaxations in short steps, and gave the vibrations, by differences of its forces. Its basis is def2-SVP on H to F, and def2-TZVP on heavier atoms without the main groups' f functions, with diffuse functions on N, chalcogens and halogens. Every structure, vibration and energy here is from DFT or beyond. ", "energies": "Final energies are single points by PySCF, in the def2-TZVPD basis with density fitting, in SMD's continuum of water at 25 °C, with SMD18's radii for Br and I and at least 2 Å for each metal. Elements past Kr have def2's scalar-relativistic core potentials, and there is no other relativity, no spin–orbit coupling and no counterpoise correction. The second continuum is C-PCM, with 1.2 times the van der Waals radii (1.32 Å for H, and at least 2.4 Å for metals) and no surface tensions. The values in a vacuum are on the same structures. There most ions with two or more negative charges don't bind their last electrons, which only the basis holds in. CCSD(T) is a composite estimate of its basis limit in a vacuum, with ωB97M-V's solvation energy added: Hartree–Fock in quadruple zeta, MP2's correlation extrapolated from triple and quadruple zeta (both by PySCF), and Psi4's DLPNO-CCSD(T) less its local MP2 in triple zeta, with its normal cut-offs, but for a tight one on pairs and looser ones on triples. The bases are jun-cc-pV(n+d)Z for H, B to F and Al to Cl, cc-pwCVnZ for the d block, and aug-cc-pwCVnZ less its highest diffuse shell for the heavier p block, with core potentials from Cu on. The d block's outer cores and the heavier p block's d shells are correlated, and other cores are frozen. On 14 small reactions of ours, the local approximation was 0.014 eV (0.6% of their mean size) from canonical CCSD(T) on average, and at most 0.04 eV (3%), and bound every complex a little too weakly.", "charges_and_bond_orders": "Charges, Wiberg's bond orders (both in intrinsic atomic orbitals) and frontier levels are ωB97M-V's in SMD. Atoms are numbered by their lines in that point's own structure, and angles are in degrees.", "free_energies": "A free energy adds to each method's energy the zero-point and thermal terms of a rigid rotor and harmonic oscillator, with Grimme's free-rotor entropy for soft modes, at 1 mol/L. Each state is the lowest arrangement that was found for it, with no symmetry number or entropy of conformers, so values are for one bond. Changes of conformer and of hydrogen bonds, the moves of protons away from an intermediate's centre or within the reactants' and products' complexes, and a metal's uptake of water are all taken to be fast.", "barriers_and_rates": "The barrier is the largest rise in free energy along the path, from the separate reactants, their complex, or any intermediate that is reached before that rise's top. B3LYP-D4, with estimated thermal terms, judges which minima off the path are so reached. But where such a minimum seemed deep enough to raise the barrier, and its way in lay within about 30 kJ/mol of that top, ωB97M-V at 25 °C settles it for all methods. Every method's barrier is along the path that is lowest by ωB97M-V, which needn't be its own lowest. Rates are Eyring's, with no tunnelling or recrossing. The continuum is that of pure water at 25 °C at every temperature, which is a rough stand-in for a hot or concentrated bath, and its own entropy is counted in the energy. Bringing molecules together costs a gas's entropy here, so a barrier from the separate reactants probably grows too fast with temperature, by roughly 15 kJ/mol in 100 K, and these rates give no reliable activation energy."}, "known_errors": "These calculations missed their check against measurements, in every method. On 31 measured rates of molecules in water, ωB97M-V's barriers are 13 kJ/mol (17%) off on average, which is over a hundredfold in rate. It orders 49 of 53 clearly different pairs of molecules' rates rightly, but its differences are about as far off as the measured ones are large. Against 19 etch rates of Si, Ge and their compounds, each taken as one site's barrier, it's 27 kJ/mol (30%) off, and orders only 16 of 21 clear pairs rightly, so it doesn't predict selectivities. Its 22 activation energies are 30 kJ/mol (51%) too low on average. No molecule tested an oxidation, fluoride's attack on Si, or any bond of Si or Ge but Si–O, and nothing tested HfO₂, ZrO₂, a low-k film or any III–V compound but AlN. For metals, ωB97M-V's barriers are 15 kJ/mol (29%) too low on average for eight exchanges on dissolved Al and Ga. Against nine etch rates of metals' oxides they are 44 (54%) too low, and order only 8 of 14 clear pairs rightly. In our own tests, three new searches in place of the one, with an earlier and less thorough way of following them up, moved 102 barriers by 4 kJ/mol (6%) on average, 13 of them by over 10, and by at most 26. Converging and vibrating the structures again in a triple-zeta basis on every atom moved 21 smaller cases' barriers by 1.2 kJ/mol (1.4%) on average, and by at most 4. The forces leave out the grid's response. Adding it, on a finer grid, moved 34 structures' free energies by 0.3 kJ/mol on average (0.4% of a typical barrier), and by at most 3.", "separate_reactants": {"about": "The zero of every level is the cluster alone at 1 mol/L, and the etchant together with its waters at 7.9 mol/L, which is pure water's 55.3 shared among such clusters, each in the continuum. Its metal has taken up no more water there, so the other levels include any that it then binds.", "cluster": {"centre": "Ta6", "centre's_charge": 2.02, "centre's_neighbours": [{"atoms": "Ta6–O5", "group": "O(Ta), which leaves", "length_ang": 1.925, "bond_order": 0.86, "charge": -0.82, "hydrogen_bonds_accepted": 0}, {"atoms": "Ta6–O7", "group": "O", "length_ang": 1.758, "bond_order": 1.72, "charge": -0.82, "hydrogen_bonds_accepted": 0, "angle_from_the_leaving_atom": 108}, {"atoms": "Ta6–O8", "group": "OH", "length_ang": 1.923, "bond_order": 0.92, "charge": -0.82, "hydrogen_bonds_accepted": 0, "angle_from_the_leaving_atom": 110}, {"atoms": "Ta6–O9", "group": "OH", "length_ang": 1.923, "bond_order": 0.91, "charge": -0.82, "hydrogen_bonds_accepted": 0, "angle_from_the_leaving_atom": 110}], "highest_filled_eV": -11.182, "lowest_empty_eV": 0.544}, "etchant_with_its_waters": {"molecules": "7 H₂O", "highest_filled_eV": -11.264}}, "mechanism": "hydrolysis, in which the metal's uptake of water isn't counted as a step of its own", "lowest_path_found": [{"point": "the reactants' complex", "molecules": "Ta₂H₁₂O₁₁ + 3 H₂O", "free_energy_at_25_C_kJ_per_mol": {"ωB97M-V": -117.1, "PBE0-D3(BJ)": -90.7, "r²SCAN-D4": -114.4, "LC-ωPBE-D3(BJ)": -119.5, "ωB97M-V in C-PCM": -175.4}, "energy_without_thermal_terms_by_ωB97M-V_kJ_per_mol": -177.1, "centre": "Ta6", "centre's_charge": 1.99, "centre's_neighbours": [{"atoms": "Ta6–O5", "group": "O(Ta), which leaves", "length_ang": 1.934, "bond_order": 0.84, "charge": -0.79, "hydrogen_bonds_accepted": 0}, {"atoms": "Ta6–O7", "group": "OH", "length_ang": 1.949, "bond_order": 0.89, "charge": -0.83, "hydrogen_bonds_accepted": 0, "angle_from_the_leaving_atom": 161}, {"atoms": "Ta6–O8", "group": "OH", "length_ang": 1.997, "bond_order": 0.73, "charge": -0.84, "hydrogen_bonds_accepted": 1, "angle_from_the_leaving_atom": 91}, {"atoms": "Ta6–O9", "group": "OH", "length_ang": 1.912, "bond_order": 0.98, "charge": -0.81, "hydrogen_bonds_accepted": 0, "angle_from_the_leaving_atom": 96}, {"atoms": "Ta6–O12", "group": "OH₂", "length_ang": 2.284, "bond_order": 0.3, "charge": -0.74, "hydrogen_bonds_accepted": 0, "angle_from_the_leaving_atom": 80}, {"atoms": "Ta6–O16", "group": "OH", "length_ang": 2.039, "bond_order": 0.64, "charge": -0.84, "hydrogen_bonds_accepted": 1, "angle_from_the_leaving_atom": 84}], "imaginary_modes_counted_as_real_per_cm": ["18i"]}, {"point": "saddle 1", "what": "Between the two ends of its descents, Ta6–O5 breaks.", "unstable_mode_per_cm": "71i", "that_mode_mostly_changes": ["O5–Ta6"], "free_energy_at_25_C_kJ_per_mol": {"ωB97M-V": -49.2, "PBE0-D3(BJ)": -28.1, "r²SCAN-D4": -48.1, "LC-ωPBE-D3(BJ)": -53.5, "ωB97M-V in C-PCM": -88.5}, "energy_without_thermal_terms_by_ωB97M-V_kJ_per_mol": -108.5, "centre": "Ta6", "centre's_charge": 1.94, "centre's_neighbours": [{"atoms": "Ta6–O5", "group": "OH(Ta), which leaves", "length_ang": 2.935, "bond_order": 0.07, "charge": -0.83, "hydrogen_bonds_accepted": 1}, {"atoms": "Ta6–O7", "group": "OH", "length_ang": 2.027, "bond_order": 0.64, "charge": -0.85, "hydrogen_bonds_accepted": 1, "angle_from_the_leaving_atom": 77}, {"atoms": "Ta6–O8", "group": "OH₂", "length_ang": 2.175, "bond_order": 0.4, "charge": -0.73, "hydrogen_bonds_accepted": 0, "angle_from_the_leaving_atom": 75}, {"atoms": "Ta6–O9", "group": "OH", "length_ang": 1.961, "bond_order": 0.82, "charge": -0.81, "hydrogen_bonds_accepted": 1, "angle_from_the_leaving_atom": 88}, {"atoms": "Ta6–O12", "group": "OH", "length_ang": 1.974, "bond_order": 0.78, "charge": -0.85, "hydrogen_bonds_accepted": 1, "angle_from_the_leaving_atom": 65}, {"atoms": "Ta6–O16", "group": "O", "length_ang": 1.756, "bond_order": 1.76, "charge": -0.77, "hydrogen_bonds_accepted": 0, "angle_from_the_leaving_atom": 168}]}, {"point": "the products' complex", "molecules": "TaH₆O₆⁻ + TaH₈O₆⁺ + 2 H₂O", "free_energy_at_25_C_kJ_per_mol": {"ωB97M-V": -76.7, "PBE0-D3(BJ)": -53.3, "r²SCAN-D4": -78.1, "LC-ωPBE-D3(BJ)": -78.2, "ωB97M-V in C-PCM": -122.4}, "energy_without_thermal_terms_by_ωB97M-V_kJ_per_mol": -144.6, "centre": "Ta6", "centre's_charge": 2.0, "centre's_neighbours": [{"atoms": "Ta6–O5", "group": "OH(Ta), which leaves", "length_ang": 3.845, "bond_order": 0, "charge": -0.84, "hydrogen_bonds_accepted": 2}, {"atoms": "Ta6–O7", "group": "OH", "length_ang": 1.933, "bond_order": 0.91, "charge": -0.81, "hydrogen_bonds_accepted": 0}, {"atoms": "Ta6–O8", "group": "OH₂", "length_ang": 2.213, "bond_order": 0.37, "charge": -0.73, "hydrogen_bonds_accepted": 0}, {"atoms": "Ta6–O9", "group": "OH", "length_ang": 1.93, "bond_order": 0.91, "charge": -0.8, "hydrogen_bonds_accepted": 0}, {"atoms": "Ta6–O11", "group": "OH₂", "length_ang": 2.232, "bond_order": 0.35, "charge": -0.73, "hydrogen_bonds_accepted": 0}, {"atoms": "Ta6–O12", "group": "OH", "length_ang": 1.919, "bond_order": 0.97, "charge": -0.81, "hydrogen_bonds_accepted": 0}, {"atoms": "Ta6–O16", "group": "OH", "length_ang": 1.927, "bond_order": 0.94, "charge": -0.81, "hydrogen_bonds_accepted": 0}]}], "barrier": {"at_25_C_kJ_per_mol": {"ωB97M-V": 67.9, "PBE0-D3(BJ)": 62.6, "r²SCAN-D4": 66.3, "LC-ωPBE-D3(BJ)": 66.0, "ωB97M-V in C-PCM": 87.0}, "range_over_the_methods_kJ_per_mol": 24.4, "that_range_as_percent_of_ωB97M-V's_barrier": 36, "by_ωB97M-V_it_runs": "from the reactants' complex to saddle 1", "its_parts_by_ωB97M-V_kJ_per_mol": {"energy_in_a_vacuum": 101.1, "the_continuum": -32.5, "zero_point_energy": -1.2, "thermal_enthalpy": -1.7, "minus_T_times_entropy": 2.2}, "the_same_rise_by_the_structures'_B3LYP-D4_kJ_per_mol": 65.1}, "rates": [{"celsius": 25, "barrier_by_ωB97M-V_kJ_per_mol": 67.9, "log10_of_the_rate_per_second_in_pure_water": {"ωB97M-V": 0.9, "PBE0-D3(BJ)": 1.8, "r²SCAN-D4": 1.2, "LC-ωPBE-D3(BJ)": 1.2, "ωB97M-V in C-PCM": -2.4}}, {"celsius": 80, "barrier_by_ωB97M-V_kJ_per_mol": 68.7, "log10_of_the_rate_per_second_in_pure_water": {"ωB97M-V": 2.7, "PBE0-D3(BJ)": 3.5, "r²SCAN-D4": 2.9, "LC-ωPBE-D3(BJ)": 3.0, "ωB97M-V in C-PCM": -0.1}}, {"celsius": 160, "barrier_by_ωB97M-V_kJ_per_mol": 70.1, "log10_of_the_rate_per_second_in_pure_water": {"ωB97M-V": 4.5, "PBE0-D3(BJ)": 5.1, "r²SCAN-D4": 4.7, "LC-ωPBE-D3(BJ)": 4.7, "ωB97M-V in C-PCM": 2.2}}], "net_reaction": {"about": "That bond's reaction with the neutral reagent, between separate molecules in the continuum with no explicit water, each at 1 mol/L but for water, which is pure. Against eight measured equilibria, ωB97M-V's net reactions are 28 kJ/mol (109%) too favourable for the four in which HF replaces a borate's OH, and 6 (47%) off on average for the rest.", "smiles": "O + [O]=[Ta]([OH])([OH])[O][Ta](=[O])([OH])[OH] >> [O]=[Ta]([OH])([OH])[OH] + [O]=[Ta]([OH])([OH])[OH]", "free_energy_at_25_C_kJ_per_mol": {"ωB97M-V": 5.1, "PBE0-D3(BJ)": 6.6, "r²SCAN-D4": 5.2, "LC-ωPBE-D3(BJ)": 6.6, "CCSD(T)": 13.6, "ωB97M-V in C-PCM": 5.5}, "energy_without_thermal_terms_by_ωB97M-V_kJ_per_mol": 28.0}, "starts_in_the_search": 10659, "series": ["MO(OH)₂–OMO(OH)₂, in which what changes is the element M", "TaO(OH)₂–OTaO(OH)₂ with each etchant"], "structures_ang": {"the separate cluster": ["O -0.142 1.440 -2.378", "Ta -0.532 1.682 -0.681", "O -2.404 2.093 -0.513", "O 0.510 3.146 0.005", "O -0.118 0.062 0.274", "Ta 0.558 -1.716 0.570", "O 1.246 -2.305 -0.937", "O -0.866 -2.887 1.118", "O 1.922 -1.690 1.924", "H -3.028 2.115 -1.255", "H 1.171 3.635 -0.509", "H -1.169 -3.655 0.610", "H 2.852 -1.922 1.772"], "the reactants' complex": ["O -0.511 -1.852 -2.569", "Ta -1.586 -0.754 -1.279", "O -0.474 0.996 -2.288", "O -1.298 -2.729 2.059", "O -0.042 -0.712 -0.129", "Ta 1.350 0.100 0.940", "O 2.308 1.380 2.055", "O 0.912 -1.085 2.486", "O 2.777 -0.971 0.253", "O 0.697 3.720 2.247", "O -2.453 -2.167 -0.325", "O -0.458 1.290 1.668", "O 2.177 -2.133 -2.107", "O -2.943 -0.421 -2.628", "O -2.282 0.790 -0.178", "O 1.381 1.495 -0.547", "H 0.283 1.286 -1.679", "H -0.983 -3.640 2.162", "H 0.795 -0.725 3.378", "H 2.626 -1.451 -0.611", "H 0.790 4.393 1.553", "H 1.998 2.287 2.246", "H -2.066 -2.446 0.552", "H -0.742 -1.871 -3.509", "H -0.061 0.753 -3.132", "H -0.247 2.238 1.828", "H 1.201 -2.053 -2.274", "H 2.369 -3.080 -2.173", "H -1.210 1.235 1.008", "H -3.178 0.247 -3.285", "H 0.463 4.214 3.048", "H -2.857 1.461 -0.571", "H -0.497 -2.163 2.191", "H 1.760 2.371 -0.391"], "saddle 1": ["O -1.738 -1.621 -1.877", "Ta -0.043 -1.966 -1.065", "O 0.786 -2.703 -2.643", "O -0.474 -3.687 -0.245", "O 0.506 -0.051 -1.324", "Ta 1.109 2.062 0.622", "O -0.677 1.344 1.258", "O 1.752 0.224 1.591", "O 0.226 3.339 -0.577", "O 0.658 -0.307 3.975", "O 1.604 -1.905 0.142", "O 2.576 1.629 -0.626", "O -3.318 0.553 -1.756", "O -1.050 -1.168 0.795", "O -1.059 1.828 -2.522", "O 1.730 3.101 1.894", "H 1.653 -3.137 -2.641", "H -0.379 -3.948 0.682", "H 1.724 -0.628 1.033", "H -0.760 2.557 -1.937", "H 0.652 -1.258 4.168", "H -1.449 1.887 1.042", "H 1.778 -2.703 0.664", "H -0.279 -0.057 3.949", "H 3.492 1.565 -0.320", "H 1.456 0.163 -1.376", "H 1.341 0.012 2.474", "H -2.556 1.145 -1.999", "H 0.108 4.273 -0.350", "H -1.998 -1.363 0.850", "H -2.396 -0.879 -1.808", "H -0.487 1.085 -2.209", "H -0.944 -0.175 0.981", "H -3.542 0.789 -0.843"], "the products' complex": ["O 4.063 -0.681 -0.817", "Ta 2.119 -1.071 -0.786", "O 1.584 0.034 -2.086", "O 2.315 -2.747 -1.838", "O 0.309 -1.870 -0.147", "Ta -2.265 0.537 1.390", "O -3.949 -0.406 1.290", "O -0.336 1.588 1.121", "O -2.423 1.249 3.177", "O -0.824 3.362 -0.877", "O -1.732 -0.252 -0.629", "O -1.117 -0.915 1.899", "O 2.856 -2.492 1.060", "O 1.812 0.178 0.786", "O -0.674 1.297 -2.576", "O -2.897 2.052 0.382", "H 0.505 1.037 0.980", "H 2.459 -3.596 -1.395", "H -0.336 2.317 0.454", "H -2.871 2.081 3.392", "H -0.704 2.757 -1.651", "H -4.076 -1.326 1.567", "H -1.492 0.375 -1.360", "H -0.973 -0.905 -0.578", "H 4.700 -1.140 -0.251", "H 0.120 -2.769 -0.451", "H 2.180 -3.118 1.365", "H 3.653 -3.025 0.909", "H -0.936 1.229 -3.505", "H 2.051 -0.153 1.664", "H -0.481 4.231 -1.131", "H 0.212 0.833 -2.489", "H -0.472 -1.373 1.297", "H -2.380 2.679 -0.166"]}, "run_times": ["search by a learned potential (OrbMol-v2) plus a model of solvation (34 atoms): 676 s on 32 vCPUs (Intel Xeon).", "convergence of saddles, with the descents to their ends, by B3LYP-D4 in C-PCM water, in PySCF, 2 runs (34 atoms): 1,078 to 1,601 s each on 16 vCPUs (AMD EPYC, Intel Xeon).", "relaxation of the lowest candidates by B3LYP-D4 in C-PCM water, in PySCF, 4 runs (34 atoms): 424 to 1,242 s each on 16 vCPUs (AMD EPYC, Intel Xeon).", "search by a learned potential (OrbMol-v2) plus a model of solvation, 5 runs (13 to 34 atoms): 181 to 983 s each on 16 vCPUs (AMD EPYC).", "vibrations by B3LYP-D4 in C-PCM water, in PySCF, 4 runs (34 atoms): 1,512 to 2,921 s each on 32 vCPUs (AMD EPYC).", "def2-TZVPD single points in PySCF, in four functionals in SMD water, and in ωB97M-V also in C-PCM and a vacuum, 5 runs (34 atoms): 1,598 to 2,052 s each on 8 vCPUs (AMD EPYC, Intel Xeon).", "relaxation of the lowest candidates by B3LYP-D4 in C-PCM water, in PySCF (13 atoms): 449 s on 8 vCPUs (AMD EPYC).", "vibrations by B3LYP-D4 in C-PCM water, in PySCF, 2 runs (13 to 21 atoms): 232 to 243 s each on 16 vCPUs (AMD EPYC).", "relaxation of the lowest candidates by B3LYP-D4 in C-PCM water, in PySCF, 3 runs (3 to 21 atoms): 17 to 242 s each on 4 vCPUs (AMD EPYC).", "search by a learned potential (OrbMol-v2) plus a model of solvation, 2 runs (3 to 8 atoms): 10 to 170 s each on 4 vCPUs (AMD EPYC).", "vibrations by B3LYP-D4 in C-PCM water, in PySCF, 2 runs (3 to 8 atoms): 7 to 147 s each on 4 vCPUs (AMD EPYC).", "def2-TZVPD single points in PySCF, in four functionals in SMD water, and in ωB97M-V also in C-PCM and a vacuum, 4 runs (3 to 21 atoms): 18 to 359 s each on 4 vCPUs (AMD EPYC)."]}